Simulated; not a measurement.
{"property": "energy of a planar fault", "host": "ZnO", "host_structure": "wurtzite", "fault": "I1 stacking fault on (0 0 0 1)", "condition": "2×10²⁰ free holes per cm³", "series": ["The I1 stacking fault on (0 0 0 1) in wurtzite ZnO, by free carriers"], "definition": "The energy is the excess over the perfect crystal, for each unit of the fault's area. The carriers have a uniform background of opposite charge in place of dopants, in the neutral crystal's lattice. The smearing weakens their binding, and a deep level can draw only on the carriers of this short cell.", "method": "r²SCAN, with plane waves and PAW, in a periodic cell of 38 atoms with no vacuum, and one fault in its 50 Å. The stacking defines the structure, so none was searched for. The atoms and the cell relaxed along the normal, keeping the threefold symmetry. The plane waves faded out smoothly about a cutoff of 540 eV, with Gaussian smearing of 0.1 eV, and energies are taken to zero width. It was relaxed on 16×16×1 (generalised) k-points, and its energy is on 31×31×2 (generalised). The DFT code's search for lower electronic states ran on each final structure, on the coarser mesh, and included magnetic ones. HSE06, PBEsol and LDA repeated it as single points on r²SCAN's structures, at 510, 510 and 510 eV. The structures were scaled by 0.999 for PBEsol and 0.986 for LDA, which brings the pure host to that functional's own volume. HSE06 took the coarser mesh, and its energies add r²SCAN's change from that to the finer one. There is no spin–orbit coupling, and no vibration or temperature. Neighbours are listed out to 2.40 Å, or to 1.22 times the nearest one's distance if that is more.", "known_errors": "Against measured intrinsic, I2 and single Shockley faults in 20 semiconductors, the median error was 10% (6 mJ/m²) in r²SCAN, 11% in HSE06, 18% in PBEsol and 29% in LDA. r²SCAN missed by a factor of 1.7 to 4.6 in ZnO, where it was low, and in GaN, InN, BeO, ZnS and ZnSe, where it was high. Other stackings' energies weren't checked. Cells half as long again moved 14 faults' energies by 1.2 mJ/m² (0.5%) on average, and at most by 9 (2.5%). The effect of strain or of carriers hasn't been checked against measurements.", "fault_energy_mJ_per_m2": {"r2SCAN": 34.0, "HSE06": 40.9, "PBEsol": 26.7, "LDA": 25.7}, "agreement": "The methods agree on the sign. They span 15.2, or 48% of their mean size.", "at_the_fault_r2SCAN": {"energy_for_each_cell_of_the_plane_meV": 19.2, "area_of_that_cell_ang2": 9.07, "on_the_coarser_mesh_mJ_per_m2": 34.0, "expansion_along_the_normal_ang": 0.01, "layers_by_cubic_or_hexagonal_stacking": "hhhhhhhhhchhhhhhhhh", "nearest_inequivalent_atoms": [{"element": "O", "height_ang": -4.23, "stacking": "hexagonal", "neighbours_ang": "3 Zn at 1.971, 1 Zn at 1.978", "bader_charge_e": -1.29}, {"element": "Zn", "height_ang": -3.6, "stacking": "hexagonal", "neighbours_ang": "3 O at 1.971, 1 O at 1.977", "bader_charge_e": 1.29}, {"element": "O", "height_ang": -1.62, "stacking": "hexagonal", "neighbours_ang": "3 Zn at 1.972, 1 Zn at 1.977", "bader_charge_e": -1.28}, {"element": "Zn", "height_ang": -0.99, "stacking": "cubic", "neighbours_ang": "3 O at 1.972, 1 O at 1.982", "bader_charge_e": 1.29}, {"element": "O", "height_ang": 0.99, "stacking": "cubic", "neighbours_ang": "3 Zn at 1.972, 1 Zn at 1.982", "bader_charge_e": -1.28}, {"element": "Zn", "height_ang": 1.62, "stacking": "hexagonal", "neighbours_ang": "3 O at 1.972, 1 O at 1.977", "bader_charge_e": 1.29}, {"element": "O", "height_ang": 3.6, "stacking": "hexagonal", "neighbours_ang": "3 Zn at 1.971, 1 Zn at 1.977", "bader_charge_e": -1.29}, {"element": "Zn", "height_ang": 4.23, "stacking": "hexagonal", "neighbours_ang": "3 O at 1.971, 1 O at 1.978", "bader_charge_e": 1.29}]}, "perfect_crystal_r2SCAN": {"space_group": "P6_3mc (186)", "unstrained_cell_to_which_the_indices_refer": {"a_ang": 3.236, "b_ang": 3.236, "c_ang": 5.212, "alpha": 90.0, "beta": 90.0, "gamma": 120.0}, "bulk_modulus_at_fixed_shape_and_sites_GPa": 150, "unstrained_gap_eV": 1.26, "atoms": [{"element": "O", "neighbours_ang": "3 Zn at 1.971, 1 Zn at 1.979", "bader_charge_e": -1.29}, {"element": "Zn", "neighbours_ang": "3 O at 1.971, 1 O at 1.979", "bader_charge_e": 1.29}]}, "structure_r2SCAN": {"space_group": "R3m (160)", "cell_ang": [[3.236, 0.0, 0.0], [1.618, 2.802, 0.0], [-1.618, 0.934, 49.52]], "atoms_ang": ["Zn 0.000 0.000 -0.005", "O 1.618 2.802 1.974", "Zn 1.618 0.934 2.601", "O 1.618 0.934 4.579", "Zn 1.618 2.802 5.206", "O 1.618 2.802 7.185", "Zn 1.618 0.934 7.812", "O 1.618 0.934 9.791", "Zn 1.618 2.802 10.418", "O 1.618 2.802 12.397", "Zn 1.618 0.934 13.024", "O 1.618 0.934 15.002", "Zn 1.618 2.802 15.630", "O 1.618 2.802 17.608", "Zn 1.618 0.934 18.236", "O 1.618 0.934 20.214", "Zn 1.618 2.802 20.843", "O 1.618 2.802 22.820", "Zn 1.618 0.934 23.451", "O 1.618 0.934 25.433", "Zn 0.000 1.868 26.063", "O 0.000 1.868 28.041", "Zn 1.618 0.934 28.670", "O 1.618 0.934 30.648", "Zn 0.000 1.868 31.275", "O 0.000 1.868 33.254", "Zn 1.618 0.934 33.881", "O 1.618 0.934 35.860", "Zn 0.000 1.868 36.487", "O 0.000 1.868 38.465", "Zn 1.618 0.934 39.093", "O 1.618 0.934 41.071", "Zn 0.000 1.868 41.698", "O 0.000 1.868 43.677", "Zn 1.618 0.934 44.304", "O 1.618 0.934 46.283", "Zn 0.000 1.868 46.910", "O 0.000 1.868 48.888"]}, "run_times": ["r²SCAN relaxation of the perfect crystal, in the DFT code (4 atoms): 13 s on 8 vCPUs (AMD EPYC).", "r²SCAN relaxation of a fault, with single points of it and of the perfect crystal, in the DFT code, in which at least one calculation stopped for want of memory (38 atoms): 828 s on 16 vCPUs (Intel Xeon).", "HSE06 single points on r²SCAN's structures, in the DFT code (38 atoms): 1,923 s on 32 vCPUs (AMD EPYC 9755).", "PBEsol search for the perfect crystal's volume, in the DFT code (4 atoms): 4 s on 8 vCPUs (AMD EPYC).", "PBEsol single points on r²SCAN's structures, in the DFT code (38 atoms): 585 s on 32 vCPUs (Intel Xeon).", "LDA search for the perfect crystal's volume, in the DFT code (4 atoms): 6 s on 8 vCPUs (AMD EPYC).", "LDA single points on r²SCAN's structures, in the DFT code (38 atoms): 269 s on 32 vCPUs (Intel Xeon)."]}